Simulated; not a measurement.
{"property": "capture of carriers at a defect's level", "host": "α-quartz SiO₂", "formula": "SiO2", "space_group": "P3_221", "defect": "Mg on a site of Si next to an interstitial Li", "symbol": "Mg_Si–Li_i", "level": "(0/-1)", "series": ["Capture at the levels of Mg_Si–Li_i in α-quartz SiO₂", "Capture at the (0/-1) level of Mg_Si in α-quartz SiO₂, alone and with a neighbouring defect", "Capture at the (0/-1) level of Li_i in α-quartz SiO₂, alone and with a neighbouring defect"], "method": "Every value is calculated by DFT, and not measured, in our plane-wave PAW DFT code. Each is under its method's name: the screened hybrid HSE06; DD-r²SCAN, which is r²SCAN with a share of 1/ε∞ = 0.417 of unscreened exact exchange; the middle-range hybrid HISS; or plain r²SCAN, whose gap is too narrow. The cell has 144 sites, on r²SCAN's lattice, with one mean-value k-point and smooth cutoffs centred on 510 eV (HSE06 and HISS) and 540 eV (DD-r²SCAN and r²SCAN). Each charge's start came from a search of many sites, shapes and spins in r²SCAN and HSE06, on an earlier build. HSE06 relaxed those starts. To find two states that a downhill path joins, one charge's structure is then given the other charge and relaxed. Each method relaxed both states at those spins, and followed each along the line through the minima, with closed shells kept unpolarised. Lower electronic states were searched for at both minima's structures, and not at the other points. The points take a looser SCF tolerance than the default, which moved a test's energy by under 0.2 meV. Where the carrier leaves its orbital on the defect, the difference of the two curves is extended as a straight line. Levels have Kumagai and Oba's correction (Phys. Rev. B 89, 195205), and count from that method's own band edges. The ions beyond the cell are added, as a second vibration that a point charge displaces, to the relaxation energies, Huang–Rhys factors, light, barriers and cross-sections. Cross-sections follow Alkauskas, Yan and Van de Walle (Phys. Rev. B 90, 075202), on each method's anharmonic curves. All take HSE06's electron–phonon coupling with the bands within 26 meV of the edge, uncorrected for the cell's charge, and a point charge's Sommerfeld factor at HSE06's harmonic mean mass. That analysis is by our own code. There is no spin–orbit coupling, dispersion term, vibrational entropy or narrowing of the gap by vibrations.", "lab_check": {"result": "This kind missed most of the marks that were set before it was compared with measurements. Only its levels passed. The figures are HSE06's, mostly for Si, Ge and GaN, and no gate oxide or silicon nitride was checked.", "levels": "Passed in HSE06 and DD-r²SCAN, and missed in the other two. 55 of 57 were found, and missed by 0.13 eV on average (10% of the gap), and by up to 0.67. DD-r²SCAN's missed by 0.13, HISS's by 0.18 and r²SCAN's by 0.28. Differences within a host missed by 0.14 eV, which is 90% of their mean size, though those over 0.2 eV had the right sign in 93% of pairs. The only three in oxides (Ga₂O₃ and ZnO) were all about 0.4 eV too shallow (34 to 71% of their depth). HSE06's gaps of GaN and AlN are 8% too narrow, and the other hybrids' 5 to 16% too wide. Oxides' gaps may be further off.", "relaxation_energies": "Missed. 20 were too large by 0.17 eV on average (53% of the measured mean), as an offset and not a factor, and the other hybrids' were larger still. In GaN about 0.07 eV of that comes from how the measured ones are defined. Changes within a host were good to 28%, and those over 0.1 eV had the right sign in 96% of pairs. Ten phonon energies were 37% too low, largely as they leave out the ions beyond the cell.", "light": "Missed. All 16 energies were too low, by 0.45 eV on average (17%; DD-r²SCAN's missed by 12% and HISS's by 11%) and by up to 1.3 in ZnO, though changes over 0.2 eV within a host all had the right sign. Ten widths in GaN were within 11% on average, but their order was unreliable.", "cross_sections": "Missed badly. 30 of 44 got a value. The 16 that release under three times their relaxation energy were off by a median factor of 10, and by up to 10⁵. The other 14 were off by a median factor of about 6,000, and by up to 10¹⁰ or more, nearly all too low, as were all 7 at attractive centres.", "barriers": "Missed. The cross-sections' own had a value for only 11, which missed by 0.02 eV on average, or as much as their size. Of the 16 classical barriers on the curves, 8 were under 0.1 eV, and the rest were 0.12 to 2.3 eV. So a high barrier or a small cross-section here doesn't show that the real capture is slow."}, "known_error": "A random sample, of 69 levels of 25 defects, was repeated in HSE06 in a cell about twice as large, at one k-point. In gaps over 2 eV the levels moved by 0.3% of the gap on average, the relaxation energies by 1.5% of their mean and the barriers by 5% of theirs. In narrower gaps those were 1.3%, 7% and 27%, the last mostly in a few cases. Cross-sections typically moved under twofold, but at worst by over 10⁵ (in Ge). By the later, fuller set of those repeats, about one in nine distances between the minima, and one in seven Huang–Rhys factors, moved by 10% or more. Searching 26 crossings in all coordinates changed their barriers by about 20% of their mean, and lowered 5 by over 0.1 eV. In a small cell, VASP's HSE06 repeated 172 sums of the two relaxation energies to 0.3% of their mean in the wider gaps, and to 0.5% in the narrower. In one more it ended in another electronic state, and was 55% higher. A barrier that rests on an extended curve is rough. Searching 61 defects again, with three times the random moves, found a lower state at 7 of their 183 stable charges (4%).", "definitions": "Q is the mass-weighted distance along the straight line from the higher charge's minimum (x = 0) to the lower's (x = 1). A charge's relaxation energy is its energy at the other's structure above its own minimum. Its phonon energy is from the cell's curvature along Q about that minimum, and its Huang–Rhys factor counts the phonons in its relaxation. A barrier on the curves is the least classical energy at which the two states meet, with the carrier at its band's edge. Tunnelling or a crossing off the line can make a real activation energy far lower, and a repulsive centre's field adds to it. Marcus's is (released − λ)²/4λ, for the mean relaxation energy λ, where the two are within twofold. A capture is inverted if it releases more than the final charge's relaxation energy. Light's energies are vertical ones, between the level and that band's edge. They're given where they lie in the gap and both charges keep the carrier on the defect, and don't show that it glows. A width is at half height, for a Gaussian. It takes one vibration along the line for all those in the cell, and so is narrower than they would give wherever soft and stiff ones both take part. A cross-section is for direct capture by many phonons alone, into one final structure, and is the coefficient over √(3kT/m), with the density-of-states mass. It leaves out capture through excited or hydrogen-like states, other vibrations, Auger capture and light, so a real one can be far larger. The carrier is taken to be in its band, though many oxides trap holes by themselves. A host's atom between the sites, with an empty site beside it, has sometimes just swung aside by about 1 Å, with its bonds whole. A small v is a vacancy.", "notes_with_values_in_HSE06_unless_they_name_another_method": ["Some of these results are doubtful; see the notes after them."], "band_gap_eV": {"HSE06": 7.82, "DD-r²SCAN": 10.58, "HISS": 8.97, "r²SCAN": 6.61}, "level_above_valence_band_eV": {"HSE06": 2.0, "DD-r²SCAN": 3.86, "HISS": 2.7, "r²SCAN": 1.32}, "distance_between_the_minima_u½Å": {"HSE06": 2.13, "DD-r²SCAN": 2.14, "HISS": 2.16, "r²SCAN": 1.75}, "longest_move_of_an_atom_Å": {"HSE06": 0.19, "DD-r²SCAN": 0.19, "HISS": 0.19, "r²SCAN": 0.18}, "part_of_each_relaxation_energy_from_ions_beyond_the_cell_eV": 0.33, "states": [{"charge": 0, "net_spin_μB": 1, "structure_in_HSE06": "One Mg lies on a 4-fold site of Si, with 4 O at 1.83 to 2.00 Å and 1 Li at 2.59 Å. One Li lies between the sites, with 4 O at 1.86 to 2.07 Å and 1 Mg at 2.59 Å. Those two atoms are 2.59 Å apart.", "relaxation_energy_eV": {"HSE06": 0.98, "DD-r²SCAN": 1.53, "HISS": 1.44, "r²SCAN": 0.66}, "phonon_energy_meV": {"HSE06": 41, "DD-r²SCAN": 45, "HISS": 44, "r²SCAN": 32}, "Huang_Rhys_factor": {"HSE06": 19.0, "DD-r²SCAN": 30.0, "HISS": 28.0, "r²SCAN": 13.0}}, {"charge": -1, "net_spin_μB": 0, "structure_in_HSE06": "One Mg lies on a 4-fold site of Si, with 4 O at 1.85 to 1.95 Å and 1 Li at 2.62 Å. One Li lies between the sites, with 4 O at 1.84 to 2.07 Å and 1 Mg at 2.62 Å. Those two atoms are 2.62 Å apart.", "relaxation_energy_eV": {"HSE06": 1.48, "DD-r²SCAN": 1.63, "HISS": 1.61, "r²SCAN": 0.76}, "phonon_energy_meV": {"HSE06": 49, "DD-r²SCAN": 52, "HISS": 51, "r²SCAN": 34}, "Huang_Rhys_factor": {"HSE06": 26.0, "DD-r²SCAN": 28.0, "HISS": 28.0, "r²SCAN": 15.0}}], "electron_capture": {"reaction": "Mg_Si–Li_i(0) + e⁻ → Mg_Si–Li_i(-1)", "centre": "neutral", "energy_released_eV": {"HSE06": 5.82, "DD-r²SCAN": 6.72, "HISS": 6.28, "r²SCAN": 5.29}, "barrier_on_the_curves_eV": {"HSE06": "over 2.5", "DD-r²SCAN": "over 2.5", "HISS": "over 2.5", "r²SCAN": "over 2.5"}, "Marcus's_barrier_eV": {"HSE06": "over 2.5", "DD-r²SCAN": "over 2.5", "HISS": "over 2.5", "r²SCAN": "over 2.5"}, "emitted_light_eV": {"HSE06": 4.33, "DD-r²SCAN": 5.09, "HISS": 4.66, "r²SCAN": 4.52}, "its_width_at_0_K_eV": {"HSE06": 0.72, "DD-r²SCAN": 0.75, "HISS": 0.74, "r²SCAN": 0.56}, "absorbed_light_that_frees_the_carrier_eV": {"HSE06": 6.8, "DD-r²SCAN": 8.25, "HISS": 7.72, "r²SCAN": 5.94}, "doubts_on_the_cross_section": "In HSE06 the capture releases over three times its relaxation energy, where one vibration gives far too little, and other routes usually take over.", "direct_multiphonon_cross_section_at_300_K_cm²": {"HSE06": "under 1e-24", "DD-r²SCAN": "under 1e-24", "HISS": "under 1e-24", "r²SCAN": "under 1e-24"}, "in_HSE06": {"coupling_eV_per_u½Å": 0.035, "coupling_taken_at": "Mg_Si–Li_i(-1)", "Sommerfeld_factor_at_300_K": 1.0}}, "hole_capture": {"reaction": "Mg_Si–Li_i(-1) + h⁺ → Mg_Si–Li_i(0)", "centre": "attractive", "energy_released_eV": {"HSE06": 2.0, "DD-r²SCAN": 3.86, "HISS": 2.7, "r²SCAN": 1.32}, "barrier_rests_on_an_extended_curve_in": "DD-r²SCAN, HISS and r²SCAN", "barrier_on_the_curves_eV": {"HSE06": "not found, as the level stops moving"}, "Marcus's_barrier_eV": {"HSE06": 0.12, "DD-r²SCAN": 0.82, "HISS": 0.22, "r²SCAN": 0.13}, "emitted_light_eV": {"HSE06": 1.02, "DD-r²SCAN": 2.33, "HISS": 1.25, "r²SCAN": 0.66}, "its_width_at_0_K_eV": {"HSE06": 0.53, "DD-r²SCAN": 0.73}, "absorbed_light_that_frees_the_carrier_eV": {"HSE06": 3.49, "DD-r²SCAN": 5.49, "HISS": 4.31, "r²SCAN": 2.08}, "doubts_on_the_cross_section": "An attractive centre often captures much faster through its hydrogen-like states. A value over 1.0e-14 cm² passes what s-wave scattering allows at 300 K, so it only shows that the capture is very fast.", "direct_multiphonon_cross_section_at_300_K_cm²": {"DD-r²SCAN": 3.4e-20, "HISS": 2.8e-15, "r²SCAN": 3.9e-14}, "its_range_among_the_hybrids_in_decades": 4.9, "in_HSE06": {"coupling_eV_per_u½Å": 0.021, "coupling_taken_at": "Mg_Si–Li_i(0)", "Sommerfeld_factor_at_300_K": 63.0}}, "agreement_between_methods": {"the_level_lies": {"in the gap's lower half": "HSE06, DD-r²SCAN, HISS and r²SCAN"}, "the_lower_barrier_on_the_curves_is": {"the hole's": "DD-r²SCAN, HISS and r²SCAN"}, "the_electron's_capture_is": {"inverted": "HSE06, DD-r²SCAN, HISS and r²SCAN"}, "the_hole's_capture_is": {"inverted": "HSE06, DD-r²SCAN, HISS and r²SCAN"}, "range_of_λ_among_the_hybrids_as_percent_of_its_mean": 24}, "atoms_in_HSE06": {"orbital_that_takes_the_carrier": "By Löwdin's projections at x = 0.5 and one k-point, which can make like atoms differ, it has 72% on O4 (mostly p) and 6% on O8 (mostly p), and 2% on the half of the atoms that is furthest from the defect.", "bonds_and_near_distances_that_change_most_Å_from_0_to_-1": ["O4–Mg1 1.997 → 1.853", "Si1–O4 1.668 → 1.550", "O3–Mg1 1.898 → 1.947", "Si1–O9 1.594 → 1.639", "Si1–O7 1.592 → 1.637", "O2–Mg1 1.904 → 1.948"], "columns": "atom | place at x = 0, in Å from the defect's middle | move to x = 1, in Å | moments at x = 0 and 1, in μB | Bader charges likewise", "nearest_atoms": ["Mg1 | 0.58 1.16 -0.04 | 0.14 -0.01 0.04 | 0.01 0.00 | 1.75 1.75", "Li1 | -0.58 -1.16 0.04 | -0.02 0.04 -0.04 | 0.00 0.00 | 0.90 0.89", "O1 | 0.07 2.78 -0.70 | -0.09 -0.07 0.07 | 0.00 0.00 | -1.66 -1.66", "O2 | -0.51 0.26 1.24 | 0.00 -0.02 -0.02 | 0.00 0.00 | -1.67 -1.67", "O3 | 0.62 -0.37 -1.16 | -0.07 0.01 -0.06 | 0.02 0.00 | -1.67 -1.67", "O4 | 2.39 1.43 0.76 | 0.06 -0.09 -0.12 | 0.82 0.00 | -0.93 -1.66", "O5 | -0.49 -3.09 0.65 | 0.00 0.02 0.01 | 0.00 0.00 | -1.69 -1.69", "O6 | -2.34 -2.00 -0.65 | 0.00 0.00 -0.01 | 0.00 0.00 | -1.69 -1.69", "Si1 | 3.24 0.61 1.93 | -0.04 0.06 -0.12 | 0.03 0.00 | 3.33 3.33", "O7 | 2.51 -0.73 2.39 | 0.04 0.01 -0.01 | 0.00 0.00 | -1.67 -1.68", "O8 | 3.26 1.68 3.12 | 0.02 -0.05 0.03 | 0.05 0.00 | -1.64 -1.68", "O9 | 4.62 0.30 1.18 | 0.12 0.04 0.15 | 0.04 0.00 | -1.65 -1.68"]}, "curves_in_HSE06": {"columns": "x | Q in u½Å | the cell's energy in eV above its own minimum, of Mg_Si–Li_i(0) | of Mg_Si–Li_i(-1). Brackets mark a point that the curve leaves out, as one charge's electrons are changing their state there or before it, and a dash one that wasn't obtained.", "points": ["-1.75 | -3.72 | 2.594 | 7.195", "-1.27 | -2.70 | 1.393 | 5.140", "-0.82 | -1.74 | 0.592 | 3.467", "-0.39 | -0.83 | 0.137 | 2.127", "0.00 | 0.00 | 0.000 | 1.152", "0.25 | 0.53 | 0.057 | 0.667", "0.50 | 1.07 | 0.224 | 0.305", "0.75 | 1.60 | 0.425 | 0.078", "1.00 | 2.13 | 0.649 | 0.000", "1.34 | 2.85 | 1.010 | 0.151", "1.67 | 3.55 | (1.517) | 0.610", "2.00 | 4.26 | – | 1.408", "2.35 | 5.00 | – | 2.604"]}, "host_crystal": {"primitive_cell_Å": ["4.9192 0.0000 0.0000", "-2.4596 4.2602 0.0000", "0.0000 0.0000 5.4160"], "supercell_matrix": [[-2, 1, 0], [-2, -3, 0], [2, 1, 2]], "nearest_image_Å": 13, "means_over_directions_in_r²SCAN": {"optical_permittivity": 2.4, "static_permittivity": 4.5, "mean_longitudinal_optical_phonon_meV": 124}, "masses_of_one_band_and_valley_in_HSE06": {"electron": {"density_of_states": 0.49, "harmonic_mean": 0.49}, "hole": {"density_of_states": 4.2, "harmonic_mean": 3.0}}}, "notes_on_the_results": {"notes_with_values_in_HSE06_unless_they_name_another_method": ["In HSE06 the level stops moving along the line before it reaches the valence band. An excited state, which an extended curve may follow, or other motions could still take it there, so this doesn't show that holes are captured slowly.", "In HSE06 the carrier moves to other atoms on the way to the valence band, and the curves follow it. Its first orbital might still reach the band.", "In HISS and r²SCAN the carrier changes its orbital on the defect between the minima. The curves keep to one orbital, so barriers beyond that change are less sure.", "A level that involves a strongly relaxed state can depend on the cell. "]}, "run_times": ["HSE06 relaxation and search for lower electronic states in our DFT code, 3 runs (145 atoms): 20 to 30 s each on one H100.", "HSE06 in our DFT code: both charges' relaxations, the points of both curves, and the searches for lower electronic states (145 atoms): 145 s on one H100.", "HSE06 relaxation of the perfect supercell, and band edges in the primitive cell, in our DFT code (144 atoms): 15 s on one H200.", "HSE06 electron–phonon couplings with the band edges in our DFT code (145 atoms): 123 s on one H100.", "DD-r²SCAN in our DFT code: both charges' relaxations, the points of both curves, and the searches for lower electronic states (145 atoms): 254 s on one H100.", "DD-r²SCAN relaxation of the perfect supercell, and band edges in the primitive cell, in our DFT code (144 atoms): 14 s on one H200.", "HISS in our DFT code: both charges' relaxations, the points of both curves, and the searches for lower electronic states (145 atoms): 214 s on one H100.", "HISS relaxation of the perfect supercell, and band edges in the primitive cell, in our DFT code (144 atoms): 24 s on one H200.", "r²SCAN in our DFT code: both charges' relaxations, the points of both curves, and the searches for lower electronic states (145 atoms): 634 s on 32 vCPUs (AMD EPYC 9755).", "r²SCAN relaxation of the perfect supercell, and band edges in the primitive cell, in our DFT code (144 atoms): 10 s on 32 vCPUs (AMD EPYC)."]}